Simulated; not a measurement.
{"formula": "RuPd12Pt3", "space_group": "P4/mmm", "property": "orbital make-up of the electronic states", "method": {"name": "r²SCAN, with Löwdin's projections of the states", "program": "our DFT code", "known_error": "In our tests on 61 crystals, our DFT code and VASP agreed within 0.05 eV on a centre and 1 point on a share nine times in ten, but another choice of orbitals often changes a share by 10 to 60% of itself, and typically moves a centre by 0.1 eV, or by 0.3 for an early metal's d and 0.7 for a metal's p."}, "notes": ["Our DFT code projects the states on free atoms' orbitals, made orthogonal by Löwdin's method, and our own script averages over energy, so counts and shares are approximate.", "A shell's centre is the mean energy of the middle 80% of its filled states, over all its element's atoms, and its marks are the means around their 10% and 90% points. Its count includes its share of the bonds, so a formally empty shell has one too.", "Energies are from the Fermi level, and states are counted down to −12 eV. A shell may have gaps between its marks, so its centre is a mean and needn't be a level. Weight in a distant band can pull a mark far out, and the centre too.", "Densities of states are of both spins, and are converged to about 5%, except beside narrow peaks and in dips. Those at the Fermi level are averaged over about 0.1 eV, so beside a steep edge they take in its tail.", "The rest of the states lies in shells that aren't named, such as most elements' outer s, or in no orbital, as between the atoms. Most metals' empty p shells aren't projected on, so their neighbours' counts and shares take in part of that weight.", "These states are calculated without spin–orbit coupling, which would split Pt 5d.", "The remaining notes are on the crystal's structure and ground state.", "The magnetic orders were compared without spin–orbit coupling, which is strong on Ru, and can change which is lowest.", "r²SCAN can give a metal moments that are too large, or that the real one lacks, and can choose the wrong order."], "structure": {"cell": {"a": 3.919, "c": 15.627}, "sites": [["Ru", "1a", 0, 0, 0], ["Pd", "1c", 0.5, 0.5, 0], ["Pd", "1d", 0.5, 0.5, 0.5], ["Pd", "2h", 0.5, 0.5, 0.2484], ["Pd", "4i", 0, 0.5, 0.1224], ["Pd", "4i", 0, 0.5, 0.3751], ["Pt", "1b", 0, 0, 0.5], ["Pt", "2g", 0, 0, 0.2508]], "relaxed_in": "r²SCAN", "starting_structure": "a calculated one from the Alexandria database"}, "values": {"filled_shells": {"Ru 4d": {"electrons_per_atom": 7.0, "centre_eV": -2.91, "lower_mark_eV": -5.2, "upper_mark_eV": -0.5}, "Pd 4d": {"electrons_per_atom": 9.2, "centre_eV": -2.74, "lower_mark_eV": -5.0, "upper_mark_eV": -0.6}, "Pt 5d": {"electrons_per_atom": 9.0, "centre_eV": -2.89, "lower_mark_eV": -5.1, "upper_mark_eV": -0.5}}, "states_at_the_fermi_level_per_eV_per_atom": 1.31, "mean_states_per_eV_per_atom_in_ranges_from_the_fermi_level": {"−1.5 to 0 eV": 1.61, "−0.3 to 0 eV": 1.68, "0 to 0.3 eV": 1.02, "0 to 1.5 eV": 0.57}, "shares_at_the_fermi_level_percent": {"Pd 4d": 68, "Pt 5d": 22, "Ru 4d": 5, "the rest": 5}, "states_at_the_fermi_level_per_eV_per_atom_of_its_element": {"Ru 4d": 1.02, "Pd 4d": 1.19, "Pt 5d": 1.51}}, "ground_state": {"method": "r²SCAN", "program": "our DFT code", "energy_above_hull_meV_per_atom": 40, "magnetic_order": "ferromagnetic"}, "notes_on_the_results": {"notes": ["Within 1.5 eV of the Fermi level the density of states, per eV and atom and averaged over about 0.1 eV, is highest (1.81) at −0.35 eV. Within 1.5 eV of the Fermi level it is lowest (0.24) at +1.45 eV."]}, "run_times": {"this_property": ["Our DFT code, r²SCAN single point with density of states (16 atoms, 243 k-points, 1,445-point k-mesh for the density of states, spin-polarised): 1.9 min on 16 vCPUs (Intel Xeon)."]}}